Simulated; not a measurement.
{"formula": "Ca2LaZn2", "space_group": "P4/mbm", "property": "orbital make-up of the electronic states", "method": {"name": "r²SCAN, with Löwdin's projections of the states", "program": "our DFT code", "known_error": "In our tests on 61 crystals, our DFT code and VASP agreed within 0.05 eV on a centre and 1 point on a share nine times in ten, but another choice of orbitals often changes a share by 10 to 60% of itself, and typically moves a centre by 0.1 eV, or by 0.3 for an early metal's d and 0.7 for a metal's p."}, "notes": ["Our DFT code projects the states on free atoms' orbitals, made orthogonal by Löwdin's method, and our own script averages over energy, so counts and shares are approximate.", "A shell's centre is the mean energy of the middle 80% of its filled states, over all its element's atoms, and its marks are the means around their 10% and 90% points. Its count includes its share of the bonds, so a formally empty shell has one too.", "In our tests against measurement (in arXiv:1505.05245 and arXiv:2007.11150), r²SCAN put the d states of Zn and Cd 1.6 to 3.2 eV too high.", "Energies are from the Fermi level, and states are counted down to −12 eV, or −17 for La 5d and Zn 3d. A shell may have gaps between its marks, so its centre is a mean and needn't be a level. Weight in a distant band can pull a mark far out, and the centre too.", "Densities of states are of both spins, and are converged to about 5%, except beside narrow peaks and in dips. Those at the Fermi level are averaged over about 0.1 eV, so beside a steep edge they take in its tail.", "The rest of the states lies in shells that aren't named, such as most elements' outer s, or in no orbital, as between the atoms. Most metals' empty p shells aren't projected on, so their neighbours' counts and shares take in part of that weight.", "The empty d shell of Ca is projected on for the shares, and not for the counts.", "The d shells of Ca and La are wide enough to take in part of the neighbours' states, so their weight in the filled states and at the Fermi level can be too high.", "The f shell of La is empty in the free atom, so its count is mixed in from other states, and its weight in the filled states and at the Fermi level depends much on the projection."], "values": {"filled_shells": {"La 5d": {"electrons_per_atom": 3.2, "centre_eV": -1.22, "lower_mark_eV": -3.7, "upper_mark_eV": -0.3}, "La 4f": {"electrons_per_atom": 0.1, "centre_eV": -0.77, "lower_mark_eV": -4.0, "upper_mark_eV": -0.1}, "Zn 3d": {"electrons_per_atom": 10.0, "centre_eV": -7.36, "lower_mark_eV": -7.7, "upper_mark_eV": -7.1}}, "states_at_the_fermi_level_per_eV_per_atom": 0.68, "mean_states_per_eV_per_atom_in_ranges_from_the_fermi_level": {"−1.5 to 0 eV": 0.67, "−0.3 to 0 eV": 0.6, "0 to 0.3 eV": 0.97, "0 to 1.5 eV": 0.96}, "shares_at_the_fermi_level_percent": {"La 5d": 37, "Ca 3d": 31, "La 4f": 5, "the rest": 27}, "states_at_the_fermi_level_per_eV_per_atom_of_its_element": {"Ca 3d": 0.53, "La 5d": 1.24, "La 4f": 0.16, "Zn 3d": 0.007}}, "structure": {"cell": {"a": 7.594, "c": 4.99}, "sites": [["Ca", "4g", 0.17, 0.67, 0], ["La", "2b", 0, 0, 0.5], ["Zn", "4h", 0.386, 0.886, 0.5]], "relaxed_in": "r²SCAN", "starting_structure": "a calculated one from the Alexandria database"}, "ground_state": {"method": "r²SCAN", "program": "our DFT code", "energy_above_hull_meV_per_atom": 60, "magnetic_order": "none"}, "notes_on_the_results": {"notes": ["Within 1.5 eV of the Fermi level the density of states, per eV and atom and averaged over about 0.1 eV, is highest (1.26) at the upper end of that range. Within 1.5 eV of the Fermi level it is lowest (0.15) at −1.45 eV."]}, "run_times": {"this_property": ["Our DFT code, r²SCAN single point with density of states, 2 runs (10 atoms, 175 k-points, 1,053-point k-mesh for the density of states): 22 to 37 s each on 16 vCPUs (Intel Xeon).", "Of these, the runs added for the analysis of the shells (methods run: r²SCAN) used 9.9 vCPU-minutes.", "Of these, the runs added for the analysis of the Fermi level (methods run: r²SCAN) used 5.9 vCPU-minutes.", "A calculation may also rest on runs that weren't added for it."]}}